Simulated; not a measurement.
{"step": "HCN* → CH* + N*", "face": "HfN(100)", "about": "Part of a network of reactions for the thermal atomic layer deposition of HfN on itself. The slab was cut from the crystal at rev-vdW-DF2's lattice (a = 4.529 Å), and is 6.9 Å thick, with its lowest 50% of atoms held and Hf and N outermost. In rev-vdW-DF2 it had the lowest surface energy of 6 endings with the film's own formula, of 6 low-index faces that aren't polar, each in its smallest cell. In rev-vdW-DF2's tests of this slab with Cl, CO and an adatom, a finer k-mesh than the energies' moved an energy of adsorption by up to 0.02 eV (1.1%), a wider cell (where the site was the same) by 0.01 eV (0.6%), and more held layers by 0.07 eV (3.0%), where the percentages are of those energies' mean size. Its low work function can bring the program's warning of density in the vacuum, but 7.5 Å more vacuum moved the energies of NH₃, NH₂ and Br by at most 0.001 eV (0.1% of their binding). Vibrations are taken on a rigid slab, so by the reduced mass the stretch of a bond to one of its N, other than H's, can be a quarter or more too low.", "method": "Plane-wave PAW DFT in our DFT code. rev-vdW-DF2 made the structures and vibrations, from starts that learned potentials proposed, and r²SCAN+rVV10, optB88-vdW and RPBE are single points on those structures. optB88-vdW is close kin to rev-vdW-DF2, so their agreement shows little, and RPBE has no dispersion, so it binds large fragments too weakly. A star marks what is adsorbed. Each fragment is alone in its cell on a clean face, where a film that grows is crowded and rough. Energies are electronic, with no zero-point energy unless they say so. The slab is Hf40N40, with its lowest 40 atoms held, in a cell of 1.03 nm² by 22.5 Å, with a dipole correction. Its k-mesh is 2×2 shifted for structures and 3×3 for energies, which are extrapolated from a Gaussian smearing of 0.2 eV. Each energy had a search for lower electronic states. rev-vdW-DF2's also tested for a magnet, and the other methods have spin only where it found one. Wavenumbers are with the slab held still, so by the reduced mass the stretch of a bond to one of its atoms is too low, by up to about half where that atom is much the lighter. Reactants and products are each at their lowest found, and apart, from runs that aren't among those timed here. Free molecules and solids were relaxed in rev-vdW-DF2 too, in cells and meshes of their own, and each method has one cutoff for them and the slab. Atoms count as bonded within 1.22 times the sum of their covalent radii plus 0.1 Å, and hollows of different stacking aren't told apart.", "search": "The learned potential PET-MAD began 18 scans and 40 guesses with the bonds half made, and refined the lowest, which it also tried at 24 other places. Another learned potential climbed from 32 copies of the lowest tops. DFT tried 1 of the lowest paths, and a lower one may exist. Moves between sites and conformers are taken to be faster than the step. One calculator jumped between all these structures, which is the likely cause of any warning on its trajectory's energy.", "known_errors": ["Against 15 barriers of small molecules on Ru, Rh, Ir and NiAl, derived from measurements (three are those of functionals that match molecular beams, one of them RPBE), the mean absolute error was 0.41 eV (46% of the mean size) in rev-vdW-DF2, 0.50 (55%) in r²SCAN+rVV10, 0.35 (39%) in optB88-vdW and 0.16 (18%) in RPBE. On average rev-vdW-DF2 put the 7 from the gas 0.56 eV (77%) too low, the 5 splittings on the surface 0.29 eV (31%) too low and the 3 recombinations 0.28 eV (22%) too high. In rev-vdW-DF2, 29 differences between them of over 0.2 eV (0.87 on average) were 58% off, and 86% had the right sign. So rev-vdW-DF2 missed our pass mark (0.2 eV and 25%, with differences under 50% off and 85% right in sign). RPBE met it. Trends between faces are barely tested. No measured case had a halogen, a precursor or a large ligand, or was on Mo or a silicide.", "A random 162 steps were searched again on PET-MAD alone, about three times as hard and from another seed. In rev-vdW-DF2 its top was over 0.1 eV lower (about 14% of a typical barrier) in 24, and that much higher in 11. Only 10 of the lower ones were converged saddles that lead to the products, and those were at most 0.5 eV lower.", "As a test of the program alone, VASP made r²SCAN+rVV10 single points on the same structures for 1099 steps of smaller fragments without spin. Its barriers differed from our DFT code's by a mean 0.004 eV (0.6% of their mean size), and by at most 0.03."], "outcome": "The top is a saddle that was converged on DFT's forces, with a negative curvature along its mode. DFT relaxations from its two sides gave the structures before and after it. Those could stop at 0.05 eV/Å, so either may be a shelf and no true minimum.", "top_above_the_reactants_eV": {"rev-vdW-DF2": 2.5, "r²SCAN+rVV10": 2.5, "optB88-vdW": 2.55, "RPBE": 2.73, "range": "0.23 eV, 9% of their mean size (0.05 eV without RPBE)"}, "top_above_the_free_molecule_eV": {"rev-vdW-DF2": 0.69, "r²SCAN+rVV10": 0.28, "optB88-vdW": 0.62, "RPBE": 1.44, "range": "1.16 eV, 153% of their mean size (0.41 eV without RPBE)", "signs": "agree"}, "reaction_energy_eV": {"rev-vdW-DF2": 1.92, "r²SCAN+rVV10": 1.72, "optB88-vdW": 1.89, "RPBE": 2.03, "range": "0.31 eV, 16% of their mean size (0.20 eV without RPBE)", "signs": "agree"}, "rates": {"about": "By transition-state theory, at kT/h over the highest in free energy of the top and the two sides, with no tunnelling, diffusion or count of equivalent paths. Where two fragments meet, a constant is per site, and is to be multiplied by both coverages. The adsorbate's atoms vibrate harmonically on a rigid slab, with imaginary modes and those under 50 cm⁻¹ raised to that, which understates the entropy of what is loosely bound.", "°C": [200, 300, 400], "forward": {"rev-vdW-DF2_zero_point_change_to_the_top_eV": -0.04, "rev-vdW-DF2_prefactor_over_the_top_at_300_°C_per_s": "3.0e+12", "log10_rate_constant_per_s": {"rev-vdW-DF2": [-13.7, -9.1, -5.9], "r²SCAN+rVV10": [-13.7, -9.1, -5.9], "optB88-vdW": [-14.3, -9.6, -6.3], "RPBE": [-16.2, -11.1, -7.6], "range": [2.5, 2.0, 1.7], "range_without_RPBE": [0.6, 0.5, 0.4]}}, "backward": {"rev-vdW-DF2_zero_point_change_to_the_top_eV": -0.01, "rev-vdW-DF2_prefactor_over_the_top_at_300_°C_per_s": "6.1e+12", "log10_rate_constant_per_s": {"rev-vdW-DF2": [6.7, 7.8, 8.5], "r²SCAN+rVV10": [4.6, 6.0, 7.0], "optB88-vdW": [5.8, 7.1, 7.9], "RPBE": [5.4, 6.7, 7.6], "range": [2.1, 1.8, 1.5], "range_without_RPBE": [2.1, 1.8, 1.5]}}, "from_the_gas": {"about": "Of an ideal gas that is trapped at every collision, and then either leaves or takes this step, on 15 sites a nm².", "collisions_per_site_and_s_at_10_Pa": [16000.0, 14000.0, 13000.0], "log10_chance_per_collision": {"rev-vdW-DF2": [-11.5, -10.2, -9.3], "r²SCAN+rVV10": [-7.3, -6.7, -6.3], "optB88-vdW": [-10.8, -9.6, -8.8], "RPBE": [-19.6, -16.9, -14.9], "range": [12.3, 10.2, 8.6], "range_without_RPBE": [4.2, 3.5, 3.0]}}}, "in_rev-vdW-DF2": {"apart": {"HCN*": "C to 1 Hf; N to 2 Hf", "CH*": "C to 2 Hf and 1 N", "N*": "N to 2 Hf"}, "along_the_path": {"before": {"eV_against_the_top_on_the_structures_mesh": -1.12, "parting_C1–N3_Å": 1.43, "bonded": "C to 3 Hf and 1 N; N to 2 Hf"}, "top": {"eV_against_the_top_on_the_structures_mesh": 0.0, "parting_C1–N3_Å": 2.27, "bonded": "C to 3 Hf and 1 N; N to 2 Hf"}, "after": {"eV_against_the_top_on_the_structures_mesh": -0.23, "parting_C1–N3_Å": 2.75, "bonded": "C to 2 Hf and 1 N; N to 2 Hf"}}, "at_the_top": {"bonds_to_the_slab_Å": {"C1–N(s)": [1.44], "C1–Hf(s)": [2.2, 2.5, 2.65], "N3–Hf(s)": [2.04, 2.08]}, "own_bonds_Å": {"C1–H2": 1.1}, "bader_charge_e": -1.49, "bader_charges_e": {"C1": -0.29, "H2": 0.02, "N3": -1.22}, "work_function_eV": {"clean": 2.87, "with_it": 3.36}, "d_band_centre_of_the_bonded_atoms_when_clean_eV": 1.44, "largest_move_of_a_slab_atom_Å": 0.38, "wavenumbers_cm-1": "233i 272 408 443 561 673 721 1058 2895", "structure_Å": "C1 0.00 0.00 1.14; H2 0.74 0.23 1.92; N3 1.06 -1.97 1.55; Hf(s) -1.69 0.73 -0.07; Hf(s) -0.46 -2.28 0.22; Hf(s) 1.46 1.81 -0.14; N(s) 0.48 -0.19 -0.21; Hf(s) 2.44 -1.42 0.10"}}, "notes": ["No barrier was sought between the gas and its adsorbed state."], "run_times": ["a search for a fragment's poses with the learned potential PET-MAD (83 atoms): 132 s on 16 vCPUs (AMD EPYC).", "a search for a step's saddles with the learned potential PET-MAD (83 atoms): 531 s on 16 vCPUs (Intel Xeon).", "rev-vdW-DF2 search for a saddle and its ends in our DFT code, with the learned potential PET-MAD choosing the steps (83 atoms): 1,130 s on 16 vCPUs (AMD EPYC).", "rev-vdW-DF2 relaxation of a slab in our DFT code (80 atoms): 41 s on 16 vCPUs (AMD EPYC).", "rev-vdW-DF2 single point on a slab in our DFT code, with a search for lower electronic states, 3 runs (80 to 83 atoms): 29 to 466 s each on 16 vCPUs (AMD EPYC).", "r²SCAN+rVV10 single point on a slab in our DFT code, with a search for lower electronic states, 2 runs (80 to 83 atoms): 334 to 399 s each on 16 vCPUs (Intel Xeon).", "optB88-vdW single point on a slab in our DFT code, with a search for lower electronic states, 2 runs (80 to 83 atoms): 164 to 178 s each on 16 vCPUs (Intel Xeon).", "RPBE single point on a slab in our DFT code, with a search for lower electronic states, 2 runs (80 to 83 atoms): 51 to 100 s each on 16 vCPUs (AMD EPYC).", "searches for saddles and their ends with a learned potential, and not DFT (83 atoms): 20 s on one shared H100.", "rev-vdW-DF2 force constants of an adsorbate by finite differences in our DFT code (83 atoms): 899 s on 16 vCPUs (Intel Xeon)."]}